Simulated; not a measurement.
{"formula": "ZnIn2Se4", "space_group": "P-42m", "property": "electronic permittivity and Born charges", "method": {"name": "HSE06 perturbation theory, with the ions held, on the structure from r²SCAN+rVV10", "program": "dft", "known_error": "In our tests of HSE06 on 19 crystals without moments, the electronic permittivity was typically 2% from the measured one, and at worst 35% too low."}, "notes": ["The indices and the reflectance, at normal incidence, hold well below the gap and above the vibrations, and the polarisability is by Clausius and Mossotti's relation. A single permittivity is a mean over directions, and the single index and the reflectance follow from the mean electronic permittivity. The principal indices are listed lowest first, and the birefringence is their spread.", "Tensors have x along a and y in the plane of a and b, and a Born tensor is that of the atom at its site's listed position, with a row for each direction of the field.", "The structure's stability wasn't tested in HSE06.", "The remaining notes are on the crystal's structure and ground state.", "The gap in r²SCAN+rVV10 is typically 20 to 30% too narrow, by our tests."], "caution": "Some of these results are doubtful; see the notes after them.", "structure": {"cell": {"a": 5.76, "c": 5.657}, "sites": [["Zn", "1a", 0, 0, 0], ["In", "2f", 0.5, 0, 0.5], ["Se", "4n", 0.2632, 0.2632, 0.2155]], "relaxed_in": "r²SCAN+rVV10", "starting_structure": "a calculated one from the Alexandria database"}, "values": {"electronic_permittivity": 6.58, "refractive_index": 2.56, "principal_refractive_indices": [2.556, 2.569, 2.569], "birefringence": 0.013, "reflectance_below_the_gap": 0.193, "electronic_polarisability_Å3_per_formula_unit": 29.1, "electronic_permittivity_tensor": [[6.6, 0, 0], [0, 6.6, 0], [0, 0, 6.53]], "born_charges_e": [{"site": "Zn", "mean": 2.06, "tensor": [[1.93, 0, 0], [0, 1.93, 0], [0, 0, 2.32]]}, {"site": "In", "mean": 2.83, "tensor": [[3.21, 0, 0], [0, 2.71, 0], [0, 0, 2.56]]}, {"site": "Se", "mean": -1.93, "tensor": [[-1.96, 0.59, -0.37], [0.59, -1.96, -0.37], [-0.44, -0.44, -1.86]]}]}, "measured": ["Measured on ZnIn2Se4 (I-4): electronic permittivity 6.84 (film, nanostructure, transmittance and reflectance)."], "ground_state": {"method": "r²SCAN+rVV10", "program": "dft", "energy_above_hull_meV_per_atom": 0, "magnetic_order": "none"}, "notes_on_the_results": {"notes": ["Where the gap without exact exchange is narrow or closed, as it is here, HSE06's electronic permittivity can be far off."]}, "run_times": {"this_property": ["HSE06 single point (7 atoms, 48 k-points): 15 s on 16 vCPUs (AMD EPYC).", "HSE06 DFPT permittivity and Born charges with their ground state (7 atoms, 48 k-points, 96-point k-mesh for the field's response in a reduced basis, 10×10×10 k-mesh for the sum of the electric susceptibility, 12-point k-mesh for the exact exchange in that response): 6.5 min on 32 vCPUs (AMD EPYC).", "Together these used 3.6 vCPU-hours."]}}